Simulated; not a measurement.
{"property": "hyperfine couplings of a paramagnetic defect, as ESR and ENDOR would see them", "host": "germanium", "formula": "Ge", "defect": "a vacancy of Ge next to an interstitial F", "symbol": "v_Ge–F_i", "charge": -2, "spin_S": "1/2", "method": "Every coupling is calculated by DFT, and not measured, in the plane-wave PAW program VASP 6.6.1 (a patched build), with the tensors as in Szász, Hornos, Marsman and Gali (Phys. Rev. B 88, 075202). Each is under its method's name: the screened hybrid HSE06; DD-PBE0, an unscreened hybrid with a share of 1/ε∞ = 0.065 of exact exchange (with ε∞ from HSE06 in our DFT code); the meta-GGA r²SCAN; or the GGA PBEsol. With less exact exchange a trapped carrier tends to spread further. The cell has 216 sites, on the measured lattice (at 298 K, doi:10.1107/S0021889875010965), with one mean-value k-point, a cutoff of 400 eV and the PAW files F and Ge_GW. The starting structure and the spin came from an earlier search over sites, shapes and spins, in r²SCAN and HSE06 in our DFT code. HSE06 relaxed it at that spin, aiming at forces under 0.05 eV/Å. Each method was then made self-consistent at that one structure and spin, from HSE06's orbitals. To show the one k-point's error, which is probably smaller in the hybrids, PBEsol was also run on a 2×2×2 Monkhorst–Pack mesh. The contact term includes VASP's perturbative term for the core's polarisation at F, which VASP finds with a GGA's potential in every method. It leaves out the frozen core's polarisation at Ge. No quadrupole coupling is given for Ge, as the field gradient there depends too much on the PAW file or on spin–orbit coupling. The calculation is scalar-relativistic, with no spin–orbit coupling, and so has no g shift and no orbital term. It has no vibrations either. Nuclear spins, moments and abundances are from EasySpin's table, after Stone (IAEA INDC(NDS)-0658 and 0650).", "lab_check": "For nuclei other than transition-metal guests' own, the method passed its check against 73 measured couplings of 45 centres: HSE06's median error in a coupling's size was 7%, with 65 within 30%. DD-PBE0's was 7%, r²SCAN's 10% and PBEsol's 19%. HSE06's median error in 16 measured quadrupole couplings' sizes was 8%, and 58 of 71 centres had the point group of their source's model. Signs weren't checked, and many of the measured values were read from abstracts or from others' tables. Another 8 measured centres have no finished calculation.", "known_error": "In tests in HSE06 on a few centres, the largest coupling of the atom with the most spin changed by up to 7% in a cell twice as large (5 centres, in SiC, AlN, Si₃N₄ and HfO₂), by up to 3% with a higher cutoff and finer grids (9 centres), and by under 1% when relaxed further (10). In the first two of those tests, weaker couplings changed by up to 11% and 6%. All of those were at the Γ point. For five more centres in smaller cells of InGaZnO₄, In₂O₃ and ZnO, three of them at a mean-value point, the higher cutoff and finer grids changed none by over 4%. In narrower gaps the spin reaches further, and the errors are larger: for Se⁺ in Si, in PBEsol, 512 sites on a mesh changed the nearest Si's coupling by about 20%, and a weaker one by over a factor of two. Each PAW file was tested on a few small radicals or free ions, against all-electron X2C in PySCF in the same functional, with the coupling's operator by our own code. Each isotope below has VASP's error in a for the worst test with s-like spin, and for the worst with pure p or d spin, whose a comes from polarisation alone, where there was such a test. Those errors are percentages of the all-electron HSE06 value, and a positive one lies on the side away from zero. With p or d spin, much of r²SCAN's and PBEsol's difference from HSE06 in a is this error in the core's treatment, so b and the atoms' spins compare the functionals more fairly. The field gradients weren't tested in that way. Quadrupole couplings of B, Zn, Ga, Ge and In may be somewhat off. Searching 61 defects again, with three times the random moves, found a lower state at 7 of their 183 stable charges (4%).", "definitions": "Couplings are for H = S·A·I, with the state's whole spin S, and include the sign of the isotope's magnetic moment. The isotropic part a is the contact term. The axial part b is half of the dipolar principal value of largest size, so an axial tensor has a + 2b along its axis and a − b across it. At g = 2, 28.0 MHz splits a line by 1 mT. Vzz is the electric field gradient's principal value of largest size, and η is |Vxx − Vyy|/|Vzz|. In the methods other than HSE06, b and Vzz are from the principal values whose axes lie nearest to HSE06's. An atom's spin is the net spin, in electrons, of all the space that is nearer to it than to any other atom, so a vacancy's is shared among its neighbours. The parts by angular momentum are those within its PAW sphere, which misses much of a diffuse orbital and can take in some of a neighbour's. Places are in Å from the defect's middle. They and the axes are in the Cartesian frame of the primitive cell below. A small v is a vacancy.", "notes": ["In HSE06 14% of the net spin lies on the half of the cell's atoms that are furthest from the defect and from its main spins, so its couplings probably depend on the cell's size.", "In PBEsol on the mesh a level is partly filled, or a filled one lies above an empty one, so there the state isn't a gapped ground state at this spin.", "In PBEsol the largest coupling of the atom with the most spin differs between the one k-point and the mesh by 21% of the larger, so the other methods' values may be rough too."], "structure_in_HSE06": {"in_words": "One F lies between the sites, with 1 Ge at 1.80 Å. A 4-fold site of Ge is empty, 1.20 Å from the F.", "atoms_as_element_x_y_z_spin": ["F -0.23 0.45 -0.32 0.02", "Ge -1.44 1.27 -1.37 0.00", "Ge -0.84 -1.65 1.51 0.01", "Ge 1.50 -1.64 -0.72 0.13", "Ge 1.55 0.65 1.56 0.22", "Ge 0.23 2.50 -2.63 0.00", "Ge -2.70 2.46 0.33 0.00", "Ge -2.66 -0.47 -2.55 0.00"]}, "spin_on_all_atoms_by_element": {"HSE06": {"F": 0.02, "Ge": 0.97}, "DD-PBE0": {"F": 0.02, "Ge": 0.98}, "r²SCAN": {"F": 0.02, "Ge": 0.98}, "PBEsol": {"F": 0.02, "Ge": 0.98}, "PBEsol on the mesh": {"F": 0.02, "Ge": 0.98}}, "isotopes": {"¹⁹F": {"I": "1/2", "γ/2π_MHz/T": 40.078, "natural_abundance_percent": 100.0, "tests_on_radicals": {"with s-like spin": {"all_electron_a_in_HSE06_MHz": 999, "VASP's_error_percent": {"HSE06": -1, "r²SCAN": 7, "PBEsol": 0}}, "with pure p spin": {"all_electron_a_in_HSE06_MHz": 153, "VASP's_error_percent": {"HSE06": 32, "r²SCAN": 205, "PBEsol": 59}}, "VASP's_error_in_b_in_HSE06_percent": 1}}, "⁷³Ge": {"I": "9/2", "γ/2π_MHz/T": -1.49, "Q_barn": -0.19, "natural_abundance_percent": 7.73, "tests_on_radicals": {"with s-like spin": {"all_electron_a_in_HSE06_MHz": -209, "VASP's_error_percent": {"HSE06": 1, "r²SCAN": -2, "PBEsol": 1}}, "with pure p spin": {"all_electron_a_in_HSE06_MHz": -60.2, "VASP's_error_percent": {"HSE06": -3, "r²SCAN": -14, "PBEsol": 0}}, "VASP's_error_in_b_in_HSE06_percent": 1}}}, "about_the_shells": "No symmetry was imposed on the runs. The approximate point group has those of the crystal's operations that keep the nearby atoms within 0.07 Å (0.2 Å in a flexible network, if its bonds match), and the main spins and their couplings within 15%, in HSE06 or on a mesh if one was run. Spins and tensors are averaged over it, since the supercell and its k-point often have less symmetry than the defect. Where they split like nuclei by more than that, the group found is too low. A shell is the nuclei of one element that lie about as far from the defect's middle and whose principal values match within about 5% of the largest, by symmetry or by chance. Its values are their mean, and its place, neighbours and axis are those of one of them. Only the defect's own atoms, those with the most spin and the most strongly coupled are given, and none that lies nearly as close to the defect's image in the next cell. The values are for one frozen structure, whose spin can be gathered on fewer atoms than ESR finds. A real centre that hops or tunnels between like distortions shows their average, and one on another of the host's sites may differ.", "approximate_point_group": "C1", "shells": [{"nucleus": "¹⁹F", "count": 1, "role": "the defect's own", "place_Å": "-0.23 0.45 -0.32", "from_the_nearest_atom_with_the_most_spin_Å": 2.6, "neighbours": "1 Ge at 1.80 Å", "spin_on_each_atom": {"HSE06": 0.024, "DD-PBE0": 0.02, "r²SCAN": 0.023, "PBEsol": 0.017, "PBEsol on the mesh": 0.017}, "spin_in_its_sphere_in_HSE06": {"p": 0.01}, "isotropic_a_MHz": {"HSE06": 25.1, "DD-PBE0": 20.3, "r²SCAN": 49.2, "PBEsol": 16.0, "PBEsol on the mesh": 15.5}, "core's_part_of_a_in_HSE06_MHz": -16.1, "axial_b_MHz": {"HSE06": 20.2, "DD-PBE0": 16.2, "r²SCAN": 19.3, "PBEsol": 12.8, "PBEsol on the mesh": 8.66}, "principal_values_in_HSE06_MHz": [65.4, 8.9, 1.0], "axis_of_b_in_HSE06": "0.20 0.61 0.77"}, {"nucleus": "⁷³Ge", "count": 1, "role": "the one with the most spin in HSE06", "place_Å": "1.55 0.65 1.56", "neighbours": "3 Ge at 2.46 to 2.52 Å and 1 F at 2.60 Å", "spin_on_each_atom": {"HSE06": 0.224, "DD-PBE0": 0.177, "r²SCAN": 0.205, "PBEsol": 0.146, "PBEsol on the mesh": 0.12}, "spin_in_its_sphere_in_HSE06": {"s": 0.063, "p": 0.091}, "isotropic_a_MHz": {"HSE06": -234, "DD-PBE0": -183, "r²SCAN": -208, "PBEsol": -154, "PBEsol on the mesh": -122}, "axial_b_MHz": {"HSE06": -9.61, "DD-PBE0": -7.41, "r²SCAN": -9.06, "PBEsol": -5.85, "PBEsol on the mesh": -4.82}, "principal_values_in_HSE06_MHz": [-253, -225, -224], "axis_of_b_in_HSE06": "0.58 0.59 0.56"}, {"nucleus": "⁷³Ge", "count": 1, "place_Å": "1.50 -1.64 -0.72", "from_the_nearest_atom_with_the_most_spin_Å": 3.24, "neighbours": "3 Ge at 2.47 to 2.54 Å and 1 F at 2.75 Å", "spin_on_each_atom": {"HSE06": 0.135, "DD-PBE0": 0.122, "r²SCAN": 0.131, "PBEsol": 0.112, "PBEsol on the mesh": 0.084}, "spin_in_its_sphere_in_HSE06": {"s": 0.05, "p": 0.047, "d": 0.001}, "isotropic_a_MHz": {"HSE06": -187, "DD-PBE0": -159, "r²SCAN": -175, "PBEsol": -139, "PBEsol on the mesh": -100}, "axial_b_MHz": {"HSE06": -5.2, "DD-PBE0": -4.53, "r²SCAN": -5.26, "PBEsol": -4.03, "PBEsol on the mesh": -2.92}, "principal_values_in_HSE06_MHz": [-197, -183, -180], "axis_of_b_in_HSE06": "0.66 -0.52 -0.54"}, {"nucleus": "⁷³Ge", "count": 1, "place_Å": "0.29 -3.16 -2.35", "from_the_nearest_atom_with_the_most_spin_Å": 5.61, "neighbours": "4 Ge at 2.46 to 2.54 Å", "spin_on_each_atom": {"HSE06": 0.063, "DD-PBE0": 0.057, "r²SCAN": 0.061, "PBEsol": 0.052, "PBEsol on the mesh": 0.034}, "spin_in_its_sphere_in_HSE06": {"s": 0.009, "p": 0.027, "d": 0.001}, "isotropic_a_MHz": {"HSE06": -32.0, "DD-PBE0": -26.2, "r²SCAN": -31.9, "PBEsol": -21.8, "PBEsol on the mesh": -16.8}, "axial_b_MHz": {"HSE06": -2.98, "DD-PBE0": -2.7, "r²SCAN": -2.98, "PBEsol": -2.47, "PBEsol on the mesh": -1.49}, "principal_values_in_HSE06_MHz": [-38.0, -29.4, -28.7], "axis_of_b_in_HSE06": "0.55 0.58 0.60"}, {"nucleus": "⁷³Ge", "count": 1, "caution": "Some of these results are doubtful; see the notes after them.", "place_Å": "0.27 2.24 3.04", "from_the_nearest_atom_with_the_most_spin_Å": 2.52, "neighbours": "4 Ge at 2.46 to 2.52 Å", "spin_on_each_atom": {"HSE06": 0.058, "DD-PBE0": 0.053, "r²SCAN": 0.055, "PBEsol": 0.048, "PBEsol on the mesh": 0.031}, "spin_in_its_sphere_in_HSE06": {"s": 0.006, "p": 0.024, "d": 0.002}, "isotropic_a_MHz": {"HSE06": -22.3, "DD-PBE0": -19.6, "r²SCAN": -22.7, "PBEsol": -19.2, "PBEsol on the mesh": -11.6}, "axial_b_MHz": {"HSE06": -2.75, "DD-PBE0": -2.47, "r²SCAN": -2.68, "PBEsol": -2.24, "PBEsol on the mesh": -1.33}, "principal_values_in_HSE06_MHz": [-27.8, -20.0, -19.1], "axis_of_b_in_HSE06": "-0.54 0.61 0.58", "notes_on_the_results": {"caution": ["Between the one k-point and the mesh, PBEsol differs by over a third in this shell's largest hyperfine coupling, so every method is rough there."]}}, {"nucleus": "⁷³Ge", "count": 1, "place_Å": "3.07 -0.46 3.15", "from_the_nearest_atom_with_the_most_spin_Å": 2.46, "neighbours": "4 Ge at 2.45 to 2.46 Å", "spin_on_each_atom": {"HSE06": 0.045, "DD-PBE0": 0.038, "r²SCAN": 0.04, "PBEsol": 0.033, "PBEsol on the mesh": 0.027}, "spin_in_its_sphere_in_HSE06": {"s": 0.004, "p": 0.017, "d": 0.002}, "isotropic_a_MHz": {"HSE06": -11.9, "DD-PBE0": -11.1, "r²SCAN": -12.0, "PBEsol": -11.0, "PBEsol on the mesh": -9.45}, "axial_b_MHz": {"HSE06": -2.02, "DD-PBE0": -1.65, "r²SCAN": -1.82, "PBEsol": -1.34, "PBEsol on the mesh": -1.01}, "principal_values_in_HSE06_MHz": [-15.9, -10.2, -9.55], "axis_of_b_in_HSE06": "0.53 -0.47 0.70"}, {"nucleus": "⁷³Ge", "count": 1, "place_Å": "1.62 3.73 4.50", "from_the_nearest_atom_with_the_most_spin_Å": 4.26, "neighbours": "4 Ge at 2.46 to 2.49 Å", "spin_on_each_atom": {"HSE06": 0.034, "DD-PBE0": 0.032, "r²SCAN": 0.034, "PBEsol": 0.03, "PBEsol on the mesh": 0.02}, "spin_in_its_sphere_in_HSE06": {"s": 0.003, "p": 0.017, "d": 0.001}, "isotropic_a_MHz": {"HSE06": -11.6, "DD-PBE0": -9.57, "r²SCAN": -11.8, "PBEsol": -9.29, "PBEsol on the mesh": -6.41}, "axial_b_MHz": {"HSE06": -1.97, "DD-PBE0": -1.81, "r²SCAN": -1.98, "PBEsol": -1.65, "PBEsol on the mesh": -1.05}, "principal_values_in_HSE06_MHz": [-15.5, -9.76, -9.42], "axis_of_b_in_HSE06": "0.52 0.58 0.62"}, {"nucleus": "⁷³Ge", "count": 1, "place_Å": "1.62 -4.63 -3.86", "from_the_nearest_atom_with_the_most_spin_Å": 7.57, "neighbours": "4 Ge at 2.45 to 2.49 Å", "spin_on_each_atom": {"HSE06": 0.032, "DD-PBE0": 0.031, "r²SCAN": 0.033, "PBEsol": 0.029, "PBEsol on the mesh": 0.019}, "spin_in_its_sphere_in_HSE06": {"s": 0.003, "p": 0.016, "d": 0.001}, "isotropic_a_MHz": {"HSE06": -10.2, "DD-PBE0": -8.02, "r²SCAN": -10.8, "PBEsol": -6.38, "PBEsol on the mesh": -5.43}, "axial_b_MHz": {"HSE06": -1.83, "DD-PBE0": -1.76, "r²SCAN": -1.89, "PBEsol": -1.66, "PBEsol on the mesh": -1.0}, "principal_values_in_HSE06_MHz": [-13.8, -8.52, -8.2], "axis_of_b_in_HSE06": "-0.51 0.62 0.59"}], "agreement_between_methods": {"about": "Each is against HSE06. The overlap is 1 − Σ|s − s′|/Σ(|s| + |s′|) over all atoms, and is 1 where their spins are the same. The counts and the mean are over the shells above that have a principal value of 5 MHz or more in HSE06, and the mean is of the changes' sizes, in the principal value whose axis lies nearest to that of HSE06's largest.", "DD-PBE0": {"overlap_of_the_atoms'_spins": 0.91, "shells_with_the_same_sign_of_a": "8 of 8", "same_strongest_shell": true, "mean_change_in_the_largest_principal_value_percent": 16}, "r²SCAN": {"overlap_of_the_atoms'_spins": 0.95, "shells_with_the_same_sign_of_a": "8 of 8", "same_strongest_shell": true, "mean_change_in_the_largest_principal_value_percent": 8}, "PBEsol": {"overlap_of_the_atoms'_spins": 0.84, "shells_with_the_same_sign_of_a": "8 of 8", "same_strongest_shell": true, "mean_change_in_the_largest_principal_value_percent": 25}}, "host_crystal": {"space_group": "Fd-3m", "primitive_cell_Å": ["0.0000 2.8289 -2.8289", "-2.8285 -2.8288 0.0000", "0.0000 2.8289 2.8289"], "supercell_matrix": [[3, 6, 3], [3, 0, 3], [3, 0, -3]], "nearest_image_Å": 17}, "run_times": ["a rough start in PBEsol or PBEsol+U, an HSE06 relaxation, and the couplings in HSE06 and then in the three other methods, and in PBEsol on a mesh, in VASP (216 atoms): 16,111 s on 32 vCPUs (AMD EPYC)."]}